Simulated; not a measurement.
{"material": "amorphous Si₂N₂O", "defect": "Cl in place of N", "method": "These results are calculated by density functional theory, in the hybrid HSE06 unless a key names another functional. The film is modelled by 6 periodic cells, with no surface, which were chosen from 32 for a low energy, a wide gap and few dangling bonds. First the learned potential PET-MAD-S 1.6 quenched 1 from the melt at about 60 K/ps, with springs to keep hot anions from pairing; learned NEP potentials quenched 5 from the melt at about 4 K/ps and a chosen density, with springs against gas molecules, and the learned PET-MAD-S 1.6 annealed those. r²SCAN then aged each by keeping whichever of over 100 local disturbances lowered it, and r²SCAN+rVV10 relaxed it to zero stress. Plain r²SCAN then relaxed its atoms once more. Each site is a random N atom of a cell. The film only relaxes about the defect, and isn't melted or annealed with it, so an impurity that was there during growth may be bonded otherwise. Our plane-wave PAW DFT code relaxed each charge at fixed volume and spin, first in r²SCAN (500 eV) from distorted starts and from the neighbouring charges' structures, and then in HSE06 (450 eV) from the best of those, at the k-point (¼, ¼, ¼), with Γ too for the band edges. Spin–orbit coupling and zero-point motion are left out. Charged cells have Kumagai and Oba's correction, and vertical levels that of Gake et al., both in our own code, with the film's dielectric constants from perturbation theory in r²SCAN, at Γ in one to three of its cells. A carrier that is trapped away from the defect gets a point charge of its own, even in a neutral cell. Where such a neutral has one pair and no spin, the defect's point charge is shifted by the dipole of the ions' moves. With a distant carrier the correction is rough, and can be off by more than the error stated below.", "known_error": "In our tests, mostly on vacancies, H and main-group guests in oxides and nitrides, a site's thermodynamic level in HSE06 moved by 0.05 eV in VASP at the same structures (root mean square), by 0.2 in a cell four times as large, and by 0.2 with 60% more starts, which moved a mean of six sites by 0.1. Most hardly moved, and a few by 1 eV or more. Those starts moved HSE06's vertical levels by 0.4 eV, and formation energies in both HSE06 and r²SCAN by 0.2, apart from two sites in Si₃N₄. Where we compared them, HSE06's gaps of such cells lay from about 1.5 eV under measured ones (SiO₂ and AlN) to about 1 over (Nb₂O₅), so whether a level near an edge is in a real film's gap isn't settled.", "check_against_measurements": "We found no measured level of an identified defect in an amorphous nitride. In HSE06, eleven vertical levels in amorphous oxides were 0.9 eV from measured absorption, photoemission and detrapping energies (root mean square), which misses our bar of 0.6, though an absorption also has the attraction that these leave out. The error in a change was 1.2 eV, against 2.1 for predicting none. HSE06's thermodynamic levels in two silicate glasses failed against redox potentials in melts: under 80% of pairs were in order, and changes were worse than predicting none. A melt compensates each charge and these cells don't, and the errors follow the defect's charge, by about 1 eV for each unit.", "warnings": ["Some of these results are doubtful; see the notes after them."], "definitions": "A level is the Fermi level at which two relaxed charges are equal in energy, whatever barrier lies between them. A vertical level keeps the atoms of its first charge, and has no attraction between electron and hole. Each method's edges are its own highest filled and lowest empty levels of the same cell with nothing added. They can be tail states, and they and the film's own traps can lie on the miscoordinated atoms that a fast quench leaves. U is the level at which a charge gains an electron less that at which it loses one. It is given only at sites where every carrier is on or beside the defect, so its mean needn't be the difference of the mean levels. A carrier counts as spread if under about half of it lies in a sphere of 15 atoms' volume. So small a cell can't hold a shallow, hydrogen-like state. A state with no unpaired electron is spin-restricted. Each method has its own state of each charge, which is the lowest that it found before any correction, except that one with a spread carrier has to be 0.7 eV lower to count, and one with a carrier trapped elsewhere 0.5 eV. Charges that weren't tried can be lower, as the film itself can trap further carriers. A bond is any contact within 0.45 Å of the covalent radii's sum that no third atom bridges at over 80°. But two cations, or two anions, that have two N or O neighbours in common count as bonded only if they share a filled orbital near the gap. Formation energies have the Fermi level at the method's own valence edge, and exchange atoms with Cl₂ molecules and N₂ molecules. They leave out what the glass itself gained, where undoing the defect shows a gain.", "charges_tried": ["+2", "+1", "0", "−1"], "sites": 6, "levels": [{"charges": "+2/+1", "above_valence_edge_in_hse06_ev": {"mean": 2.12, "standard_deviation": 0.53, "sites": 6}, "below_conduction_edge_in_hse06_ev": {"mean": 2.56, "standard_deviation": 0.47, "sites": 6}, "above_valence_edge_by_site_in_hse06_ev": [2.21, 2.23, 1.7, 2.79, 2.46, 1.32], "above_valence_edge_where_all_carriers_are_on_or_beside_the_defect_in_hse06_ev": {"mean": 2.63, "standard_deviation": 0.23, "sites": 2}, "above_valence_edge_in_r2scan_ev": {"mean": 1.39, "standard_deviation": 0.53, "sites": 6}, "notes_on_hse06": ["At 4 of the 6 sites a carrier lies mainly on the film's atoms beyond the defect's first neighbours at charge +1, in a trap that the film has anyway or that the defect made.", "At 1 of the 6 sites the spin changes on the atoms beside the Cl, and hardly on the Cl itself."]}, {"charges": "+1/0", "above_valence_edge_in_hse06_ev": {"mean": 1.75, "standard_deviation": 0.61, "sites": 6}, "below_conduction_edge_in_hse06_ev": {"mean": 2.94, "standard_deviation": 0.61, "sites": 6}, "above_valence_edge_by_site_in_hse06_ev": [2.14, 1.67, 1.4, 0.97, 1.6, 2.72], "above_valence_edge_where_all_carriers_are_on_or_beside_the_defect_in_hse06_ev": {"mean": 1.29, "standard_deviation": 0.45, "sites": 2}, "above_valence_edge_in_r2scan_ev": {"mean": 1.21, "standard_deviation": 0.6, "sites": 6}, "notes_on_hse06": ["At 3 of the 6 sites a carrier lies mainly on the film's atoms beyond the defect's first neighbours at charge +1, in a trap that the film has anyway or that the defect made.", "At 1 of the 6 sites a carrier lies mainly on the film's atoms beyond the defect's first neighbours at charge +1 and 0, in a trap that the film has anyway or that the defect made.", "At 1 of the 6 sites the spin changes on the atoms beside the Cl, and hardly on the Cl itself."]}, {"charges": "0/−1", "above_valence_edge_in_hse06_ev": {"mean": 3.66, "standard_deviation": 0.36, "sites": 6}, "below_conduction_edge_in_hse06_ev": {"mean": 1.02, "standard_deviation": 0.23, "sites": 6}, "above_valence_edge_by_site_in_hse06_ev": [4.11, 3.8, 3.17, 3.43, 4.0, 3.47], "above_valence_edge_where_all_carriers_are_on_or_beside_the_defect_in_hse06_ev": {"mean": 3.52, "standard_deviation": 0.35, "sites": 4}, "above_valence_edge_in_r2scan_ev": null, "notes_on_hse06": ["At 4 of the 6 sites the spin changes on the atoms beside the Cl, and hardly on the Cl itself.", "At 1 of the 6 sites a carrier lies mainly on the film's atoms beyond the defect's first neighbours at charge 0 and −1, in a trap that the film has anyway or that the defect made.", "At 1 of the 6 sites a carrier lies mainly on the film's atoms beyond the defect's first neighbours at charge −1, in a trap that the film has anyway or that the defect made."]}, {"charges": "+2/0", "above_valence_edge_in_hse06_ev": {"mean": 1.93, "standard_deviation": 0.21, "sites": 6}, "below_conduction_edge_in_hse06_ev": {"mean": 2.75, "standard_deviation": 0.14, "sites": 6}, "above_valence_edge_by_site_in_hse06_ev": [2.18, 1.95, 1.55, 1.88, 2.03, 2.02], "above_valence_edge_where_all_carriers_are_on_or_beside_the_defect_in_hse06_ev": {"mean": 1.89, "standard_deviation": 0.2, "sites": 5}, "above_valence_edge_in_r2scan_ev": {"mean": 1.3, "standard_deviation": 0.22, "sites": 6}, "notes_on_hse06": ["At 1 of the 6 sites a carrier lies mainly on the film's atoms beyond the defect's first neighbours at charge 0, in a trap that the film has anyway or that the defect made."]}], "vertical_levels": [{"from_charge": "+2", "to_charge": "+1", "above_valence_edge_in_hse06_ev": {"mean": 4.04, "sites": 1}, "below_conduction_edge_in_hse06_ev": {"mean": 1.09, "sites": 1}, "above_valence_edge_by_site_in_hse06_ev": [4.04, null, null, null, null, null], "notes_on_hse06": ["At 5 of the 6 sites there is no value, as a carrier lay away from the defect, the orbital nearest the gap wasn't the defect's, the changed state wasn't found on it, or a calculation failed. Any mean leaves such sites out."]}, {"from_charge": "+1", "to_charge": "+2", "above_valence_edge_in_hse06_ev": {"mean": 0.41, "standard_deviation": 0.02, "sites": 2}, "below_conduction_edge_in_hse06_ev": {"mean": 4.33, "standard_deviation": 0.03, "sites": 2}, "above_valence_edge_by_site_in_hse06_ev": [null, null, null, 0.43, 0.4, null], "notes_on_hse06": ["At 4 of the 6 sites there is no value, as a carrier lay away from the defect, the orbital nearest the gap wasn't the defect's, the changed state wasn't found on it, or a calculation failed. Any mean leaves such sites out."]}, {"from_charge": "+1", "to_charge": "0", "above_valence_edge_in_hse06_ev": {"mean": 3.97, "standard_deviation": 0.15, "sites": 2}, "below_conduction_edge_in_hse06_ev": {"mean": 0.77, "standard_deviation": 0.2, "sites": 2}, "above_valence_edge_by_site_in_hse06_ev": [null, null, null, 3.87, 4.08, null], "notes_on_hse06": ["At 4 of the 6 sites there is no value, as a carrier lay away from the defect, the orbital nearest the gap wasn't the defect's, the changed state wasn't found on it, or a calculation failed. Any mean leaves such sites out."]}, {"from_charge": "−1", "to_charge": "0", "above_valence_edge_in_hse06_ev": {"mean": 1.64, "standard_deviation": 0.57, "sites": 3}, "below_conduction_edge_in_hse06_ev": {"mean": 2.94, "standard_deviation": 0.3, "sites": 3}, "above_valence_edge_by_site_in_hse06_ev": [null, null, 1.03, 2.16, 1.72, null], "notes_on_hse06": ["At 3 of the 6 sites there is no value, as a carrier lay away from the defect, the orbital nearest the gap wasn't the defect's, the changed state wasn't found on it, or a calculation failed. Any mean leaves such sites out."]}], "u_by_charge_in_hse06_ev": {"+1": {"mean": -1.34, "standard_deviation": 0.68, "sites": 2}, "0": {"mean": 2.43, "standard_deviation": 0.04, "sites": 2}}, "states_in_hse06": [{"charge": "+2", "sites_where_it_is_the_lowest_of_the_charges_tried_somewhere_in_the_gap": 6, "sites_by_unpaired_electrons": {"0": 6}, "bonds_of_the_added_Cl": {"Si": {"mean_number": 1.8, "mean_length_angstrom": 2.15}}, "formation_energy_in_hse06_ev": {"mean": -0.33, "standard_deviation": 1.37, "sites": 6}, "formation_energy_in_r2scan_ev": {"mean": 0.9, "standard_deviation": 1.39, "sites": 6}}, {"charge": "+1", "sites_by_where_its_carriers_lie": {"some trapped elsewhere in the film": 4, "on or beside the defect": 2}, "sites_where_it_is_the_lowest_of_the_charges_tried_somewhere_in_the_gap": 1, "sites_by_unpaired_electrons": {"1": 6}, "sites_by_element_with_most_spin": {"Si": 6}, "the_guests_spin_and_bonds_are_of": "the 2 of these sites with no carrier elsewhere", "spin_on_the_added_Cl_where_the_state_has_unpaired_electrons": {"mean": 0.15, "standard_deviation": 0.03, "sites": 2}, "bonds_of_the_added_Cl": {"Si": {"mean_number": 1.5, "mean_length_angstrom": 2.24}}, "formation_energy_in_hse06_ev": {"mean": 1.79, "standard_deviation": 1.48, "sites": 6}, "formation_energy_in_r2scan_ev": {"mean": 2.3, "standard_deviation": 1.49, "sites": 6}}, {"charge": "0", "sites_by_where_its_carriers_lie": {"on or beside the defect": 5, "some trapped elsewhere in the film": 1}, "sites_where_it_is_the_lowest_of_the_charges_tried_somewhere_in_the_gap": 6, "sites_by_unpaired_electrons": {"0": 6}, "the_guests_spin_and_bonds_are_of": "the 5 of these sites with no carrier elsewhere", "bonds_of_the_added_Cl": {"Si": {"mean_number": 1.4, "mean_length_angstrom": 2.13}}, "formation_energy_in_hse06_ev": {"mean": 3.54, "standard_deviation": 1.01, "sites": 6}, "formation_energy_in_r2scan_ev": {"mean": 3.51, "standard_deviation": 1.01, "sites": 6}}, {"charge": "−1", "sites_by_where_its_carriers_lie": {"on or beside the defect": 4, "some trapped elsewhere in the film": 2}, "sites_where_it_is_the_lowest_of_the_charges_tried_somewhere_in_the_gap": 6, "sites_by_unpaired_electrons": {"1": 6}, "sites_by_element_with_most_spin": {"Si": 6}, "the_guests_spin_and_bonds_are_of": "the 4 of these sites with no carrier elsewhere", "spin_on_the_added_Cl_where_the_state_has_unpaired_electrons": {"mean": 0.04, "standard_deviation": 0.03, "sites": 4}, "bonds_of_the_added_Cl": {"Si": {"mean_number": 1.0, "mean_length_angstrom": 2.12}}, "formation_energy_in_hse06_ev": {"mean": 7.2, "standard_deviation": 0.9, "sites": 6}, "formation_energy_in_r2scan_ev": null}], "film": {"cells": 6, "atoms_in_a_cell": {"N": 44, "O": 22, "Si": 44}, "atoms_of_all_its_cells_by_number_of_bonds_in_r2scan": {"N": {"2": 3, "3": 257, "4": 4}, "O": {"2": 128, "3": 4}, "Si": {"4": 259, "5": 5}}, "density_in_r2scan_rvv10_g_per_cm3": 2.84, "static_dielectric_constant_in_r2scan": 6.31, "electronic_dielectric_constant_in_r2scan": 3.33, "gap_in_hse06_ev": 4.68, "gap_in_r2scan_ev": 3.73, "cells_found_to_trap_one_hole_stably_with_nothing_added_in_hse06": "6 of 6", "level_of_that_hole_above_valence_edge_in_hse06_ev": {"mean": 0.44, "standard_deviation": 0.3, "sites": 6}, "cells_found_to_trap_one_electron_stably_with_nothing_added_in_hse06": "6 of 6", "level_of_that_electron_above_valence_edge_in_hse06_ev": {"mean": 3.75, "standard_deviation": 0.5, "sites": 6}}, "notes_on_the_results": {"warnings": ["In Si₃N₄, in both HSE06 and r²SCAN, a longer search lowered a few sites of defects in place of N by 2 eV or more, as the network rebonded about them, so these formation energies are the least settled."]}, "run_times": ["a batch of r²SCAN relaxations in our DFT code, 139 runs (110 atoms): 11 to 992 s each on 16 vCPUs (AMD EPYC, Intel Xeon).", "a batch of r²SCAN single points in our DFT code, 6 runs (110 atoms): 8 to 13 s each on 16 vCPUs (AMD EPYC).", "a batch of HSE06 relaxations in our DFT code, 39 runs (2 to 110 atoms): 10 to 929 s each on 16 vCPUs (AMD EPYC, Intel Xeon).", "a batch of HSE06 single points in our DFT code, 10 runs (110 atoms): 23 to 222 s each on 16 vCPUs (AMD EPYC)."]}